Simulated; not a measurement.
{"material": "amorphous Si₉₀H₁₀ at 2.313 g/cm³", "nominal_atomic_percent": {"H": 10.0, "Si": 90.0}, "how_its_cells_were_made": "Learned potentials (NEPs) cooled 6 melts of about 107 atoms (starting temperature 1900 to 2300 K) at 4.2 to 290 K/ps, at the stated density. Of several coolings of each, the amorphous one of lowest energy was annealed by the learned potential PET-MAD. The amorphous ones were 6 from NEP89. VASP, in r²SCAN+rVV10 without spin, then relaxed each glass's atoms at 0 K. Springs hindered gas molecules from forming while it was hot. The density is an input. So fast a quench leaves far more dangling bonds than a real film has, and the composition may really crystallise or unmix.", "cell": "Number 4 of 6. One cell's values scatter about the glass's.", "atoms_in_the_cell": {"H": 10, "Si": 95}, "structure": {"method": "A learned potential's quench, last relaxed in r²SCAN+rVV10 by our DFT code.", "cubic_cell_side_angstrom": 12.435, "positions_angstrom": {"H": [[6.8, 9.36, 3.12], [7.23, 3.95, 9.08], [6.65, 11.43, 5.67], [6.39, 2.07, 10.3], [7.12, 0.98, 4.12], [2.07, 4.14, 9.1], [5.13, 1.8, 8.03], [7.41, 1.14, 6.76], [8.28, 9.32, 4.66], [8.36, 7.69, 3.01]], "Si": [[4.0, 8.74, 1.05], [8.47, 9.07, 6.12], [11.04, 8.47, 12.09], [10.45, 7.82, 5.98], [7.61, 6.44, 2.72], [10.97, 3.32, 9.15], [9.62, 11.07, 6.65], [12.07, 2.8, 11.14], [8.09, 12.04, 11.68], [5.33, 9.47, 11.76], [0.56, 8.32, 10.91], [4.27, 11.94, 3.63], [8.78, 0.74, 7.19], [11.2, 10.43, 0.98], [4.65, 4.19, 0.32], [7.75, 1.72, 10.8], [2.28, 0.72, 4.0], [8.61, 10.5, 9.84], [1.98, 11.64, 11.92], [0.77, 11.47, 4.8], [2.64, 1.57, 9.49], [10.27, 5.59, 6.51], [11.19, 6.09, 0.3], [0.52, 10.1, 8.33], [12.33, 4.73, 5.77], [3.73, 11.92, 9.27], [10.67, 2.04, 0.38], [0.79, 0.84, 10.66], [9.11, 5.39, 11.84], [3.0, 2.26, 5.69], [10.85, 11.26, 4.62], [8.71, 3.15, 12.33], [6.48, 3.88, 5.95], [5.36, 12.2, 5.68], [3.48, 2.53, 11.55], [1.53, 11.64, 6.94], [7.4, 8.7, 0.11], [8.82, 4.04, 5.58], [10.58, 5.57, 8.81], [3.19, 4.35, 4.71], [7.3, 11.96, 1.46], [3.58, 6.59, 10.78], [10.24, 0.93, 3.97], [1.1, 1.06, 2.03], [5.22, 1.94, 6.54], [11.55, 2.1, 2.53], [8.73, 6.45, 9.81], [5.57, 2.88, 2.03], [4.08, 0.38, 12.2], [2.2, 7.61, 0.01], [5.21, 9.43, 8.04], [0.94, 11.13, 1.5], [5.2, 0.53, 1.79], [11.1, 0.11, 9.99], [12.24, 4.11, 3.49], [0.06, 8.09, 7.24], [7.31, 6.44, 0.43], [12.08, 2.82, 7.13], [11.01, 7.76, 3.69], [9.0, 8.52, 10.89], [0.13, 6.77, 9.19], [5.47, 6.32, 3.38], [10.09, 9.8, 2.91], [7.82, 9.82, 2.13], [1.68, 9.87, 3.4], [5.33, 4.11, 3.97], [8.16, 1.01, 3.03], [4.16, 6.39, 1.52], [1.87, 2.96, 0.78], [4.09, 8.66, 9.93], [6.62, 11.21, 8.73], [0.92, 7.72, 3.71], [4.74, 7.96, 4.82], [10.82, 5.7, 2.6], [1.96, 4.31, 2.72], [3.83, 11.08, 7.09], [1.27, 6.71, 5.86], [5.67, 5.64, 11.34], [10.15, 2.12, 5.93], [6.72, 5.35, 9.26], [1.89, 6.48, 2.01], [0.63, 4.67, 11.99], [3.96, 9.63, 3.28], [6.34, 8.04, 6.54], [1.78, 5.32, 9.98], [9.42, 1.61, 9.22], [2.15, 10.05, 10.13], [10.71, 10.74, 8.67], [10.35, 12.23, 12.19], [8.86, 4.65, 3.32], [5.71, 5.82, 7.16], [5.5, 11.57, 10.8], [3.55, 6.29, 6.04], [7.86, 3.05, 2.01], [1.59, 1.56, 7.39]]}}, "density": {"method": "It's an input.", "g_per_cm3": 2.31}, "pressure": {"method": "The static pressure at that density, in r²SCAN+rVV10 by our DFT code.", "known_error": "It was within 1.5 GPa of VASP's in 19 films. It depends on the quench, and isn't a prediction of a deposited film's stress.", "gpa": 2.7}, "thermal_conductivity": {"method": "Calculated by the harmonic theory of Allen and Feldman, in r²SCAN+rVV10 without spin, by our plane-wave PAW DFT code. That relaxed the cell's atoms again at its volume, to 0.003 eV/Å, and found its force constants by perturbation theory, at 500 eV and the k-point (¼, ¼, ¼). They were interpolated to 4×4×4 wavevectors. The long-ranged forces of the Born charges are left out in this cell, where the filled and empty levels at that k-point, which may be a defect's, lie within 0.5 eV, and the levels there are smeared by 0.05 eV. A mode's diffusivity sums its couplings to the others by the heat flux, and we gave that sum's delta function a Gaussian's standard deviation of 1.2 meV, which is four spacings of the lower half of the modes. The modes have Bose–Einstein statistics, and the structure is frozen at every temperature. Anharmonicity, the long free paths of sound waves, any electrons' heat and a film's interfaces are left out.", "known_error": "It failed its check, and can read far too low. For 17 films of silicon nitride, silicon and carbon at room temperature, it gave a median 0.7 of the measured value, and 0.4 to 1.0 for eight in ten. It told them apart no better than one constant does. Hydrogenated silicon came out at a third of the measured value, and a bulk diamond-like carbon at under a tenth. Three carbon films read 0.8 to 1.5 at room temperature, and 0.4 to 0.9 at 100 K.", "cautions": ["Some of these results are doubtful; see the notes after them."], "at_300_k_w_per_m_k": 0.685, "along_x_y_and_z_at_300_k_w_per_m_k": [0.634, 0.739, 0.683], "by_temperature_w_per_m_k": {"100 K": 0.416, "150 K": 0.542, "200 K": 0.614, "250 K": 0.658, "300 K": 0.685, "400 K": 0.716, "500 K": 0.732, "600 K": 0.74}, "notes_on_the_results": {"cautions": ["In this cell, halving or doubling the Gaussian changes the value at 300 K by 11%.", "In this cell, halving or doubling the Gaussian changes the value at 100 K by 16%."]}}, "run_times": ["r²SCAN+rVV10 relaxation, perturbation theory and Allen–Feldman sums in our DFT code (105 atoms): 1,606 s on 16 vCPUs (AMD EPYC)."]}